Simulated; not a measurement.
{"formula": "Tb3InN", "space_group": "Pm-3m", "property": "plasma frequency and Fermi velocity", "method": {"name": "r²SCAN", "program": "Our DFT code and BoltzTraP2 26.3.1", "known_error": "In our tests on 28 metals, its plasma frequencies missed the measured ones by 13% in the median and were mostly too high, most of all in the magnets Fe and FeSn, at 1.7 and 2.6 times the measured."}, "notes": ["BoltzTraP2 interpolated the bands from 85 irreducible k-points. The sums over the Fermi surface are at 300 K, without spin–orbit coupling. The plasma frequency is Drude's, unscreened. All electrons are taken to have one mean free path λ, which isn't calculated. Correlations that make electrons heavier are left out.", "The remaining notes are on the crystal's structure and ground state.", "Tb is calculated as trivalent, with its 4f electrons held in the core, so their moment and levels are left out. Its PAW file is pslibrary's, regenerated with an added f projector that was set by agreement with VASP."], "values": {"plasma_frequency_eV": 3.27, "rms_fermi_velocity_1e5_m_per_s": 5.06, "resistivity_times_mean_free_path_1e-16_ohm_m2": 23.3}, "structure": {"cell": {"a": 4.825}, "sites": [["Tb", "3c", 0, 0.5, 0.5], ["In", "1a", 0, 0, 0], ["N", "1b", 0.5, 0.5, 0.5]], "relaxed_in": "r²SCAN", "starting_structure": "a measured one from the Crystallography Open Database"}, "ground_state": {"method": "r²SCAN", "program": "our DFT code", "energy_above_hull_meV_per_atom": 0, "magnetic_order_without_4f_moments": "none"}, "run_times": {"this_property": ["Our DFT code, r²SCAN single point with band energies, 3 runs (5 atoms, 500 k-points): from 7 s (bands at 40 k-points) to 13 s (bands at 320 k-points) on 4 vCPUs (AMD EPYC), summing to 28 s.", "BoltzTraP2, band interpolation and Boltzmann transport, 2 runs (5 atoms, 2 bands): 3 s (40 irreducible k-points) and 3 s (85 irreducible k-points) on 4 vCPUs (AMD EPYC).", "Together these used 2.3 vCPU-minutes."]}}